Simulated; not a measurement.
{"formula": "SrSnSe2", "space_group": "Pmc2_1", "property": "electric field gradients and quadrupole couplings", "method": {"name": "r²SCAN+rVV10", "program": "dft", "known_error": "In our tests on 74 crystals, 83 quadrupole couplings of various elements lay typically 10% from the measured ones, and within 25% four times in five, though small ones can be far off."}, "notes": ["The gradients are for atoms at rest. Vzz is the tensor's principal value of largest size. A coupling is the size of eQVzz/h, for the isotope's tabulated quadrupole moment Q (Stone, IAEA, INDC(NDS)-0833, 2021). A site's number counts its element's sites in the structure's order.", "Spin–orbit coupling is left out, which can move the gradients at and beside Sn. In our tests it moved some heavy elements' by next to nothing, and Bi's in Bi₂Se₃ by over half."], "caution": "The crystal's structure or ground state is in some doubt; see the notes after the results.", "structure": {"cell": {"a": 4.403, "b": 4.271, "c": 11.829}, "sites": [["Sr", "2a", 0, 0.2095, 0], ["Sn", "2b", 0.5, 0.3501, 0.2345], ["Se", "2a", 0, 0.241, 0.7266], ["Se", "2b", 0.5, 0.2902, 0.4545]], "relaxed_in": "r²SCAN+rVV10", "starting_structure": "a calculated one from the Open Quantum Materials Database"}, "values": {"sites": {"Sr": {"Vzz_1e21_V_per_m2": 3.69, "asymmetry": 0.24, "Vzz_axis": "at 72° to its shortest bond (to Se)", "isotope": "87Sr", "quadrupole_coupling_size_MHz": 27.2, "highest_NQR_line_MHz": 4.51}, "Sn": {"Vzz_1e21_V_per_m2": -18.1, "asymmetry": 0.12}, "Se1": {"Vzz_1e21_V_per_m2": -19.5, "asymmetry": 0.37}, "Se2": {"Vzz_1e21_V_per_m2": 20.9, "asymmetry": 0.08}}}, "ground_state": {"method": "r²SCAN+rVV10", "program": "dft", "energy_above_hull_meV_per_atom": 17, "magnetic_order": "none"}, "notes_on_the_results": {"notes": ["The remaining notes are on the crystal's structure and ground state.", "At its size, the gap in r²SCAN+rVV10 is typically 20 to 40% too narrow, by our tests, and can be under half the real one."]}, "run_times": {"this_property": ["r²SCAN+rVV10 single point with electric field gradients (8 atoms, 196 k-points): 41 s on 4 vCPUs (Intel Xeon)."]}}